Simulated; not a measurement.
{"formula": "CePdGe", "space_group": "Pnma", "property": "Bader charges", "method": {"name": "r²SCAN, with Bader's analysis of the density", "program": "our DFT code", "known_error": "In our tests on over 100 crystals, our DFT code's and VASP's mean charges of an element differed by 0.01 e in the median, and by about 0.3 e at most, in perchlorates, where our DFT code's match a calculation with all the electrons."}, "notes": ["Sites are numbered by element in the order of the structure's list, and are given only where an element's atoms differ by 0.05 e or more.", "A Bader charge is not an oxidation state: in a salt it's usually smaller, and in an alloy it also counts how the atoms share the space.", "Our own script averages the atoms' charges, and gives any maximum of the density on a bond between two like atoms of a non-metal or metalloid to those atoms.", "The remaining notes are on the crystal's structure and ground state.", "r²SCAN leaves the 4f electron of trivalent Ce at the Fermi level, which can make an insulator a metal. A partly filled 4f shell has several states in r²SCAN, and a calculation can end in one that is up to 0.1 eV per atom above the lowest.", "r²SCAN can give a metal moments that are too large, or that the real one lacks, and can choose the wrong order."], "caution": "Some of these results are doubtful; see the notes after them.", "structure": {"cell": {"a": 21.934, "b": 4.492, "c": 7.689}, "sites": [["Ce", "4c", 0.0024, 0.25, 0.2224], ["Ce", "4c", 0.1658, 0.25, 0.2908], ["Ce", "4c", 0.3324, 0.25, 0.2144], ["Pd", "4c", 0.0921, 0.25, 0.9235], ["Pd", "4c", 0.2394, 0.25, 0.9204], ["Pd", "4c", 0.4313, 0.25, 0.9166], ["Ge", "4c", 0.0733, 0.25, 0.5918], ["Ge", "4c", 0.2695, 0.25, 0.5878], ["Ge", "4c", 0.3967, 0.25, 0.5866]], "relaxed_in": "r²SCAN", "starting_structure": "a calculated one from the Materials Project"}, "values": {"mean_charges_e": null}, "ground_state": {"method": "r²SCAN", "program": "our DFT code", "energy_above_hull_meV_per_atom": 0, "magnetic_order": "antiferromagnetic", "kind_of_order_is_decided_in_this_method": false}, "notes_on_the_results": {"notes": ["A run for this analysis departs from the ground state's: a moment differs by 1.86 μB. So one of the two isn't converged, or they are in different states. For that reason its figures, which follow, don't count as the crystal's values.", "Bader charges, in e, as each element's mean: Ce +1.51, Pd −0.88 and Ge −0.63.", "Where an element's atoms differ, their charges by site are: Ge1 −0.77, Ge2 −0.57 and Ge3 −0.54.", "The atoms' regions have mean volumes, in Å³, of: Ce 20.4, Pd 21.9 and Ge 20.8.", "The remaining notes are on the crystal's structure and ground state.", "The magnetic order is undecided, since the lowest states are too close to rank with confidence."]}, "run_times": {"this_property": ["Our DFT code, r²SCAN single point with Bader charges (72 atoms, 72 k-points, spin-polarised): 37 min on 32 vCPUs (Intel Xeon)."]}}